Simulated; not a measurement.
{"formula": "AgCoRuF6", "space_group": "P-31c", "property": "effective masses", "method": {"name": "r²SCAN+U without spin–orbit coupling or phonons, as the bare bands' conductivity masses, averaged over each edge's carriers at 300 K", "program": "The DFT code and BoltzTraP2 26.3.1"}, "notes": ["A carrier's mass is the harmonic mean over directions.", "The distance to the next band is the least at one k-point, among the states within 0.1 eV of the edge.", "Spin–orbit coupling splits a degenerate valence top, and can make the holes' density-of-states mass lighter.", "The moments are held in their order, which a real crystal may have lost at 300 K. Another order, even of nearly the same energy, can halve or double a heavy mass.", "Values are capped at 50 mₑ. A heavier mass is only rough, and the interpolation's noise can make it far too light.", "These masses can depend strongly on the U, and with the same U two codes differed by a quarter in one of our tests. Real carriers in such a crystal may hop as small polarons, which are left out.", "The remaining notes are on the crystal's structure and ground state.", "r²SCAN+U can choose the wrong magnetic order, or give one to a crystal that really has none."], "caution": "Some of these results are doubtful; see the notes after them.", "values": {"electron_mass_mₑ": 17, "electron_masses_by_direction_mₑ": {"in the ab plane": 12, "along c": "over 50"}, "electron_density_of_states_mass_mₑ": 11, "effective_density_of_conduction_states_at_300_K_per_cm3": 8.8e+20, "conduction_bottom_at": "Γ", "distance_to_the_next_conduction_band_of_its_spin_eV": 1.33, "hole_mass_mₑ": 22, "hole_masses_by_direction_mₑ": {"in the ab plane": 16, "along c": "over 50"}, "hole_density_of_states_mass_mₑ": 20, "effective_density_of_valence_states_at_300_K_per_cm3": 2.2e+21, "valence_top_at": "Γ", "distance_to_the_next_valence_band_of_its_spin_eV": 0.0}, "structure": {"cell": {"a": 5.383, "c": 10.25}, "sites": [["Ag", "2b", 0, 0, 0], ["Co", "2c", "1/3", "2/3", 0.25], ["Ru", "2d", "2/3", "1/3", 0.25], ["F", "12i", 0.0063, 0.3577, 0.6477]], "relaxed_in": "r²SCAN+U (U = 2.3 eV on Co)", "starting_structure": "a calculated one from the Alexandria database"}, "ground_state": {"method": "r²SCAN+U", "program": "dft", "energy_above_hull_meV_per_atom": 56, "magnetic_order": "antiferromagnetic", "kind_of_order_is_decided_in_this_method": false}, "notes_on_the_results": {"notes": ["Electrons, whose edge lies at Γ: 11.6 mₑ in the ab plane and 26000 along c, with a harmonic mean of 17.4. Their density-of-states mass, with all bands and valleys, is 10.7 mₑ. At the edge's own wavevector, the next band of its spin lies 1.49 eV higher. Among the states within 0.1 eV of the edge, that vertical distance falls to about 1.33 eV.", "Holes, whose edge lies at Γ: 15.7 mₑ in the ab plane and 170 along c, with a harmonic mean of 22.5. Their density-of-states mass, with all bands and valleys, is 19.8 mₑ. Two bands of one spin meet at the edge, to within 5 meV.", "The gap of these bands, 0.85 eV, is well under HSE06's, 2.71, but HSE06 can overstate the gaps of such compounds, so either may be the nearer.", "The remaining notes are on the crystal's structure and ground state.", "The magnetic order is undecided, since the lowest states are too close to rank with confidence.", "The gap depends on the order: in r²SCAN+U and on the same k-points, another state, with a net moment of 4.0 μB per formula unit, has a gap that is 0.06 eV narrower.", "The crystal has moments on Ru, which has no U, and in our tests on such compounds the gap in r²SCAN+U was typically a third of HSE06's.", "The ground state leaves out spin–orbit coupling, which is strong on Ru, and can change or remove the moments, and with them the order and any gap."], "on_the_method": {"known_error": "We have no test on magnets or on bands as narrow as its electrons' and holes', whose masses depend strongly on the functional and the U, and whose real carriers often hop as small polarons."}}, "run_times": {"this_property": ["r²SCAN+U single point with band energies, 4 runs (18 atoms, 196 k-points, spin-polarised): from 21 s (bands at 26 k-points) to 2.0 min (bands at 320 k-points) on 16 vCPUs (AMD EPYC), summing to 4.7 min.", "BoltzTraP2, band interpolation and Boltzmann transport (18 atoms, 10 bands, 41 irreducible k-points): 4 s on 4 vCPUs (AMD EPYC).", "Together these used 75 vCPU-minutes."]}}